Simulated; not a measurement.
{"formula": "C28H28N2Ni2O14", "space_group": "P-1", "property": "relaxed structure and formation energy", "method": {"name": "r²SCAN+rVV10", "program": "dft", "known_error": "On molecular and organic crystals with hydrogen in our tests, none with a Hubbard U, it put 14 formation energies 0.1 eV per atom below their measured enthalpies, and made volumes 5% too small, on average. Its competing phases and elements may have used any of our builds. Put on one zero, their energies agreed within 0.13 meV per atom in nine of ten, but about one magnetic run in fifty ended in another state."}, "notes": ["DFT took every step of the relaxation. No distortion of lower symmetry was looked for, except any that an order of spins or orbitals brings, so the crystal may be unstable against one.", "The hull is built from a list of measured and predicted phases of these elements, in the same method. Most of those were relaxed by a learned potential and then loosely by DFT, which in a few left the potential's cell as it was.", "The formula unit of a net moment is NiC₁₄O₇NH₁₄.", "In our tests the cohesive energies of 22 transition metals missed by 0.4 eV per atom on average, and a compound carries its elements' errors in proportion.", "The formation energy leaves out zero-point energy, which matters with so much hydrogen.", "The cohesive energy is relative to free atoms, and not to free molecules.", "An organic compound can lie far above the hull and still keep, since its bonds change only over high barriers.", "The groups are judged by their atoms' distances, and leave out bonds to metals.", "A label such as H1 counts that element's sites, in the structure's order.", "The formation energy is relative to N₂ molecules, H₂ molecules, ferromagnetic fcc Ni, graphite and O₂ molecules.", "Our list of phases has no other structure of this formula, so none was compared.", "Without a U, the gap in r²SCAN+rVV10 of a compound with moments on an open d shell can be several times too narrow.", "r²SCAN+rVV10 can choose the wrong magnetic order, or give one to a crystal that really has none."], "caution": "Some of these results are doubtful; see the notes after them.", "values": {"formation_energy_eV_per_atom": -0.443, "energy_above_hull_meV_per_atom": 176, "cohesive_energy_eV_per_atom": 5.05, "band_gap_eV": 2.43, "gap_is_direct": true, "least_direct_gap_eV": 2.43, "density_g_per_cm3": 1.83, "volume_Å3_per_atom": 9.02, "magnetic_order": "antiferromagnetic", "kind_of_order_is_decided_in_this_method": false, "net_moment_μB_per_formula_unit": 0.0, "covalent_groups_of_non_metals_per_formula_unit": {"C10H8N2": 1, "C9H6O5": 2, "H2O": 4}, "dimensions_of_bonding": 0, "is_polar": false, "nearest_neighbours_Å": {"H–O": 0.98, "H–C": 1.08, "C–O": 1.25, "N–C": 1.34, "C–C": 1.38, "Ni–O": 1.99}, "neighbours": {"N": "2 C at 1.34 Å (118° apart) and 1 Ni at 2.01 Å", "H1, H2, H3, H7, H8, H9, H10, H11, H12 and H14": "1 C at 1.08 to 1.09 Å", "H4 and H6": "1 O at 0.98 Å, facing 1 O at 1.77 to 1.78 Å (O–H···O 166°)", "H5 and H13": "1 O at 0.98 to 0.99 Å, facing 1 O at 1.70 Å (O–H···O 166 to 173°)", "Ni": "5 O at 1.99 to 2.09 Å and 1 N at 2.01 Å [NiO₅N octahedron, angles 83 to 99°]", "C1 and C12": "3 C at 1.40 to 1.51 Å", "C2": "2 H at 1.09 Å (110° apart), 1 O at 1.44 Å and 1 C at 1.52 Å (O–C–C 112°)", "C3 and C7": "1 H at 1.08 to 1.09 Å, 1 N at 1.34 Å and 1 C at 1.38 Å (N–C–C 123°)", "C4 and C13": "2 O at 1.25 to 1.28 Å (122 to 126° apart) and 1 C at 1.51 to 1.52 Å", "C5, C6, C9, C10, C11 and C14": "1 H at 1.08 to 1.09 Å and 2 C at 1.38 to 1.40 Å (C–C–C 119 to 123°)", "C8": "1 O at 1.38 Å and 2 C at 1.40 and 1.41 Å", "O1": "2 C at 1.38 and 1.44 Å (116° apart) and 1 Ni at 2.09 Å", "O2 and O6": "1 C at 1.25 to 1.28 Å and 1 Ni at 1.99 to 2.02 Å (C–O–Ni 113 to 130°)", "O3 and O5": "2 H at 0.98 to 0.99 Å (107 to 111° apart) and 1 Ni at 2.05 Å", "O4 and O7": "1 C at 1.25 to 1.26 Å"}, "lowest_mixture_of_other_formulas": [{"formula": "C", "share_of_atoms": 0.365}, {"formula": "H2O", "space_group": "R-3", "share_of_atoms": 0.324, "formation_energy_eV_per_atom": -1.067, "structure_is_from": "the Materials Project"}, {"formula": "(NH4)2CO3·H2O", "space_group": "Pnma", "share_of_atoms": 0.23, "formation_energy_eV_per_atom": -0.855, "structure_is_from": "OQMD"}, {"formula": "Ni(OH)2", "space_group": "Cm", "share_of_atoms": 0.068, "formation_energy_eV_per_atom": -1.135, "structure_is_from": "OQMD"}, {"formula": "Ni", "share_of_atoms": 0.013}], "energy_above_that_mixture_meV_per_atom": 176}, "structure": {"cell": {"a": 6.534, "b": 9.679, "c": 11.561, "alpha": 96.58, "beta": 109.01, "gamma": 100.47}, "sites": [["N", "2i", 0.0521, 0.3436, 0.1648], ["H", "2i", 0.0887, 0.8186, 0.4707], ["H", "2i", 0.1631, 0.1693, 0.6452], ["H", "2i", 0.1065, 0.0223, 0.4001], ["H", "2i", 0.2555, 0.5107, 1.0028], ["H", "2i", 0.2761, 0.5011, 0.4461], ["H", "2i", 0.317, 0.3933, 0.9158], ["H", "2i", 0.3029, 0.7862, 0.6592], ["H", "2i", 0.2741, 0.7227, 0.8506], ["H", "2i", 0.3123, 0.0222, 0.7752], ["H", "2i", 0.3226, 0.9674, -0.0393], ["H", "2i", 0.3527, 0.1587, 0.0528], ["H", "2i", 0.3775, 0.3911, 0.172], ["H", "2i", 0.4672, 0.5856, 0.4082], ["H", "2i", 0.3966, 0.2314, 0.4272], ["Ni", "2i", 0.0576, 0.547, 0.227], ["C", "2i", 0.0117, 0.0712, 0.0352], ["C", "2i", 0.0371, 0.2316, 0.6202], ["C", "2i", 0.1387, 0.7563, 0.8715], ["C", "2i", 0.1501, 0.3787, 0.6095], ["C", "2i", 0.1642, 0.8919, 0.9343], ["C", "2i", 0.2096, 0.1763, 0.0744], ["C", "2i", 0.2243, 0.3086, 0.1398], ["C", "2i", 0.2325, 0.8783, 0.2991], ["C", "2i", 0.2354, 0.011, 0.3625], ["C", "2i", 0.4319, 0.88, 0.67], ["C", "2i", 0.4378, 0.0107, 0.7349], ["C", "2i", 0.396, 0.8657, 0.2461], ["C", "2i", 0.4096, 0.735, 0.1669], ["C", "2i", 0.4011, 0.1307, 0.378], ["O", "2i", 0.0682, 0.7612, 0.2883], ["O", "2i", 0.1395, 0.4902, 0.6717], ["O", "2i", 0.234, 0.4684, 0.9172], ["O", "2i", 0.2501, 0.3735, 0.5334], ["O", "2i", 0.3082, 0.5711, 0.3949], ["O", "2i", 0.2613, 0.6183, 0.1401], ["O", "2i", 0.4334, 0.2531, 0.8731]], "relaxed_in": "r²SCAN+rVV10", "before_relaxation": {"source": "a measured one from the Crystallography Open Database", "space_group": "P-1", "cell": {"a": 6.587, "b": 9.866, "c": 11.756, "alpha": 97.88, "beta": 105.16, "gamma": 102.98}, "sites": [["N", "2i", 0.0418, 0.3443, 0.159], ["H", "2i", 0.0811, 0.8199, 0.4619], ["H", "2i", 0.1141, 0.1649, 0.6411], ["H", "2i", 0.1745, 0.0244, 0.4044], ["H", "2i", 0.228, 0.493, 0.9906], ["H", "2i", 0.258, 0.496, 0.431], ["H", "2i", 0.26, 0.39, 0.907], ["H", "2i", 0.2748, 0.7971, 0.6655], ["H", "2i", 0.2792, 0.7213, 0.9004], ["H", "2i", 0.2892, 0.015, 0.7721], ["H", "2i", 0.3152, 0.9442, 0.0009], ["H", "2i", 0.3372, 0.1429, 0.097], ["H", "2i", 0.3574, 0.3629, 0.1969], ["H", "2i", 0.4343, 0.572, 0.399], ["H", "2i", 0.452, 0.2223, 0.423], ["Ni", "2i", 0.0683, 0.5504, 0.2268], ["C", "2i", 0.009, 0.0714, 0.0338], ["C", "2i", 0.0183, 0.2247, 0.6181], ["C", "2i", 0.1534, 0.7491, 0.9007], ["C", "2i", 0.1542, 0.3701, 0.6151], ["C", "2i", 0.1764, 0.8833, 0.9621], ["C", "2i", 0.209, 0.168, 0.096], ["C", "2i", 0.2204, 0.3007, 0.1563], ["C", "2i", 0.2737, 0.8823, 0.3065], ["C", "2i", 0.2833, 0.0158, 0.3691], ["C", "2i", 0.3883, 0.8765, 0.6728], ["C", "2i", 0.3982, 0.0081, 0.7367], ["C", "2i", 0.4352, 0.8694, 0.2498], ["C", "2i", 0.4453, 0.7362, 0.1717], ["C", "2i", 0.4489, 0.1348, 0.3803], ["O", "2i", 0.1054, 0.7642, 0.2979], ["O", "2i", 0.1518, 0.4802, 0.6819], ["O", "2i", 0.1768, 0.4402, 0.9207], ["O", "2i", 0.2617, 0.3653, 0.5418], ["O", "2i", 0.2964, 0.5517, 0.3867], ["O", "2i", 0.2993, 0.6173, 0.1518], ["O", "2i", 0.4036, 0.2505, 0.8743]]}}, "measured": ["Measured at an unlisted temperature: a = 6.587 Å, b = 9.866 Å, c = 11.756 Å, α = 97.88°, β = 105.16° and γ = 102.98° (Chen et al., Crystal Growth & Design, 2012; COD 4505478). The relaxed volume is 5.0% smaller. In the measured cell, the relaxed fractional coordinates put the farthest atom 0.59 Å from its measured place."], "notes_on_the_results": {"notes": ["The lowest orders that were compared lie within 1 meV per magnetic atom of each other, so in this method the crystal would order only below about 10 K, if at all, unless other pairs of spins couple more strongly.", "The crystal's relaxation moved far from the starting structure.", "The strongest bonds, judged by their lengths, form separate Ni₂C₂₈O₁₄N₂H₂₈ groups, and the shortest contact between those is H–O at 1.70 Å. Between atoms other than H it is O–O at 2.66 Å.", "Started from a learned potential's guess instead, DFT ends with 62 of the 74 atoms over 0.15 Å from the places that are given, by up to 0.68 Å for H, in a cell that is strained by up to 5%. That is 21 meV lower for all 74 atoms together.", "The magnetic order is undecided, since the lowest states are too close to rank with confidence.", "The gap depends on the order: in r²SCAN+rVV10 and on the same k-points, another state, with a net moment of 2.0 μB per formula unit, has a gap that is 0.06 eV narrower.", "The band gap is direct, at the zone-boundary point k = (0.5, −0.5, 0). The valence bands are as high at the zone-boundary point k = (0, 0, 0.5), to within 0.01 eV. The conduction bands are as low at the zone-boundary point k = (0.5, 0, −0.5), to within 0.01 eV. Here k is in the reciprocal axes of the conventional cell."]}, "run_times": {"relaxation_and_ground_state": ["The learned potential PET-OMat, first guess at the structure, which DFT may not use (74 atoms): 51 s on 4 vCPUs (AMD EPYC).", "r²SCAN+rVV10 single point, 46 runs: from 7 s (74 atoms, 12 k-points, spin-polarised, light settings) to 42 s (148 atoms, 6 k-points, spin-polarised, light settings) on 16 vCPUs, summing to 15 min.", "r²SCAN+rVV10 relaxation, 9 runs (74 atoms, spin-polarised): from 14 s (18 k-points, 2 steps) to 4.9 min (72 k-points, 2 steps) on 16 vCPUs, summing to 14 min.", "r²SCAN+rVV10 single point with band energies, 2 runs (74 atoms, 72 k-points, bands at 82 k-points, spin-polarised): 3.1 to 5.0 min each on 16 vCPUs.", "Together these used 10 vCPU-hours."]}}